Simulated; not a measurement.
{"material": "amorphous Ta₁O₁.₈₂N₀.₄₅ on InP", "family": "amorphous insulators on silicon, germanium and other cubic channels", "design": {"channel": "InP", "host": "Ta", "guest": null, "share": 0.3, "nitrogen": 0.2}, "what": "one periodic stack of amorphous Ta₁O₁.₈₂N₀.₄₅ and InP(001), with two interfaces", "formula": "In48Ta42N22O84P40", "method": "A stack is periodic, with two abrupt interfaces on InP(001), and has no native oxide, interlayer, hydrogen or fixed charge. Both of the channel's faces end in In. The insulator has just enough extra anions to take the electrons of the faces' cut bonds. The insulator was melted and quenched between the faces by the learned potential PET-MAD, with every mass set to 25 u, under restraints that keep the channel whole, its back bonds free of anions, the anions apart and the film unpolarised. Then r²SCAN relaxed it for up to about eight steps at one k-point, with the channel's inner planes held, and lined up the two sides by the potentials at their atoms. The insulator's edges are medians over 6 cells of the glass alone, which PET-MAD quenched and r²SCAN relaxed. They are from PBE0 with 1/ε∞ of exact exchange, in one snapshot of PET-MAD's zero-point and 300 K vibrations. The channel's edges are HSE06's at r²SCAN's lattice, with the valence edge raised as spin–orbit coupling raises r²SCAN's. The code is our DFT code, but for the channel's lattice and spin–orbit shift and the glass's ε∞, which are VASP's.", "check_against_measurements": {"summary": "This method failed its check, against internal photoemission from one group on 12 channels and photoemission from seven groups on silicon. Between channels, a change in the insulator's conduction edge over the channel's valence edge was 0.68 eV off (root mean square), where 0.5 was allowed and predicting no change gives 0.70. A change of insulator was 0.69 eV off for electrons, against 0.64, and 0.87 for holes, against 0.92. Without silica, both were about twice as far off as predicting no change. Against internal photoemission, the conduction edges of insulators other than silica lay 0.5 eV too low on silicon, on average, and 0.5 eV too high on germanium. Barriers for holes were 0.7 eV too high on average, and Al₂O₃'s and HfO₂'s on silicon 0.9 to 2.3 eV too high. Nine of the alloy channels weren't compared, SiGe among them. The channel's gap, which the barrier for electrons subtracts, is unchecked, as are the density, the permittivity and the bonds.", "properties": {}}, "caveats": ["The potential feels no long-range field, and it sets where the ions near the interface end up, and so the interface's dipole. Melting eight pairs again in r²SCAN moved their mean barriers by up to 0.7 eV, and the standard errors leave that out.", "A stack has a gap if r²SCAN gives it over 0.3 eV at its one k-point. The others are averaged in, and the mean is unsound if they are the majority.", "By our own rule, a cell is partly crystallised if its cations' strongest Bragg peak is over half a perfect crystal's. Glassy ones have 0.15 to 0.4 of it, and some lie between.", "The hybrid's gaps of these glasses can miss those of real films by about 2 eV either way. Silica's is 9.9 eV against a measured 8.9 (Afanas'ev and Stesmans, 2000)."], "this_stack": {"electron_barrier_ev": 1.847, "hole_barrier_ev": 0.998, "r2scan_gap_at_one_k_point_ev": 1.659}, "mean_of_all_stacks": {"electron_barrier_ev": 1.53, "hole_barrier_ev": 1.316, "percent_with_a_gap": 100.0}, "partly_crystallised": false, "strongest_bragg_peak_of_the_cations": 0.185, "mean_atom_of_the_channel_faces": {"bonds_to_insulator_anions": 2.125, "bonds_to_insulator_cations": 0.125, "bonds_along_the_face": 0.0, "share_with_under_four_bonds": 0.0}, "largest_force_left_ev_angstrom": 0.455, "quench_ps": 13.8, "structure_from_learned_potential": {"lattice_angstrom": [[11.81, 0.0, 0.0], [0.0, 11.81, 0.0], [0.0, 0.0, 33.491]], "sites_fractional": [["In", 0.0564, 0.0103, 0.4495], ["In", 0.2461, 0.244, 0.441], ["In", 0.9761, 0.4766, 0.4413], ["In", 0.2675, 0.7718, 0.4498], ["In", 0.4954, 0.9685, 0.4325], ["In", 0.7605, 0.2496, 0.4426], ["In", 0.4965, 0.4808, 0.4411], ["In", 0.7309, 0.7172, 0.4349], ["P", 0.1204, 0.3712, 0.3983], ["P", 0.3795, 0.1225, 0.3968], ["P", 0.1334, 0.8689, 0.3987], ["P", 0.3711, 0.6235, 0.4029], ["P", 0.6254, 0.3611, 0.396], ["P", 0.8888, 0.115, 0.4039], ["P", 0.6332, 0.8622, 0.3923], ["P", 0.8795, 0.6157, 0.3943], ["In", 0.9967, 0.2453, 0.3538], ["In", 0.2507, 0.9991, 0.3532], ["In", 0.0028, 0.7513, 0.3533], ["In", 0.2473, 0.5018, 0.355], ["In", 0.4972, 0.2456, 0.3516], ["In", 0.7579, 0.0057, 0.3539], ["In", 0.492, 0.7403, 0.3525], ["In", 0.7462, 0.4936, 0.3521], ["P", 0.125, 0.125, 0.3085], ["P", 0.375, 0.375, 0.3085], ["P", 0.125, 0.625, 0.3085], ["P", 0.375, 0.875, 0.3085], ["P", 0.625, 0.125, 0.3085], ["P", 0.875, 0.375, 0.3085], ["P", 0.625, 0.625, 0.3085], ["P", 0.875, 0.875, 0.3085], ["In", 0.0, 0.0, 0.2645], ["In", 0.25, 0.25, 0.2645], ["In", 0.0, 0.5, 0.2645], ["In", 0.25, 0.75, 0.2645], ["In", 0.5, 0.0, 0.2645], ["In", 0.75, 0.25, 0.2645], ["In", 0.5, 0.5, 0.2645], ["In", 0.75, 0.75, 0.2645], ["P", 0.125, 0.375, 0.2204], ["P", 0.375, 0.125, 0.2204], ["P", 0.125, 0.875, 0.2204], ["P", 0.375, 0.625, 0.2204], ["P", 0.625, 0.375, 0.2204], ["P", 0.875, 0.125, 0.2204], ["P", 0.625, 0.875, 0.2204], ["P", 0.875, 0.625, 0.2204], ["In", 0.0, 0.25, 0.1763], ["In", 0.25, 0.0, 0.1763], ["In", 0.0, 0.75, 0.1763], ["In", 0.25, 0.5, 0.1763], ["In", 0.5, 0.25, 0.1763], ["In", 0.75, 0.0, 0.1763], ["In", 0.5, 0.75, 0.1763], ["In", 0.75, 0.5, 0.1763], ["P", 0.125, 0.125, 0.1322], ["P", 0.375, 0.375, 0.1322], ["P", 0.125, 0.625, 0.1322], ["P", 0.375, 0.875, 0.1322], ["P", 0.625, 0.125, 0.1322], ["P", 0.875, 0.375, 0.1322], ["P", 0.625, 0.625, 0.1322], ["P", 0.875, 0.875, 0.1322], ["In", 0.9956, 0.0096, 0.0873], ["In", 0.2439, 0.2547, 0.0864], ["In", 0.0038, 0.5004, 0.0859], ["In", 0.2503, 0.7504, 0.0889], ["In", 0.5004, 0.9993, 0.0899], ["In", 0.7423, 0.2588, 0.0888], ["In", 0.4993, 0.4997, 0.0891], ["In", 0.7516, 0.7509, 0.0881], ["P", 0.1335, 0.3851, 0.037], ["P", 0.38, 0.1281, 0.0469], ["P", 0.1374, 0.8887, 0.0458], ["P", 0.3786, 0.6267, 0.0461], ["P", 0.6204, 0.3831, 0.0418], ["P", 0.8739, 0.1466, 0.0456], ["P", 0.6284, 0.8814, 0.0453], ["P", 0.8743, 0.6273, 0.0424], ["In", 0.965, 0.2965, 0.9988], ["In", 0.2879, 0.9848, 0.0023], ["In", 0.9999, 0.7708, 0.0083], ["In", 0.275, 0.5105, 0.9935], ["In", 0.5058, 0.2446, 0.0007], ["In", 0.7418, 0.0243, 0.0056], ["In", 0.5096, 0.7481, 0.0046], ["In", 0.7356, 0.5171, 0.9958], ["O", 0.3567, 0.4743, 0.6347], ["N", 0.7015, 0.1936, 0.7696], ["O", 0.3149, 0.9128, 0.8724], ["Ta", 0.8959, 0.7541, 0.6697], ["Ta", 0.8658, 0.6125, 0.58], ["N", 0.4606, 0.2728, 0.7847], ["O", 0.1426, 0.1409, 0.4719], ["O", 0.4512, 0.3709, 0.5719], ["O", 0.8467, 0.7404, 0.482], ["O", 0.3672, 0.3597, 0.4672], ["Ta", 0.5773, 0.6279, 0.8246], ["O", 0.124, 0.8793, 0.8277], ["Ta", 0.7585, 0.9375, 0.7116], ["O", 0.5031, 0.3566, 0.6861], ["Ta", 0.4591, 0.9905, 0.6947], ["O", 0.9247, 0.6376, 0.9236], ["Ta", 0.8327, 0.6681, 0.8765], ["N", 0.8366, 0.7928, 0.7232], ["O", 0.735, 0.2395, 0.9134], ["O", 0.6221, 0.2885, 0.8368], ["N", 0.7802, 0.9333, 0.7844], ["N", 0.3602, 0.9098, 0.4713], ["O", 0.8208, 0.8179, 0.9051], ["O", 0.5753, 0.5607, 0.6773], ["O", 0.0564, 0.3234, 0.8288], ["O", 0.7553, 0.5567, 0.5455], ["O", 0.0998, 0.1099, 0.8482], ["N", 0.9459, 0.2827, 0.7515], ["Ta", 0.4166, 0.8514, 0.614], ["O", 0.2546, 0.334, 0.7021], ["O", 0.461, 0.7255, 0.9174], ["O", 0.6116, 0.1257, 0.9749], ["O", 0.8351, 0.0798, 0.7121], ["O", 0.5121, 0.1396, 0.6891], ["O", 0.6555, 0.468, 0.9245], ["Ta", 0.6361, 0.097, 0.9151], ["O", 0.0569, 0.4944, 0.496], ["Ta", 0.0093, 0.1943, 0.7979], ["O", 0.7003, 0.3915, 0.7327], ["O", 0.4068, 0.7061, 0.6452], ["N", 0.5076, 0.189, 0.8961], ["O", 0.1477, 0.7104, 0.8768], ["N", 0.2201, 0.7042, 0.7751], ["O", 0.4352, 0.1525, 0.5154], ["O", 0.0389, 0.0554, 0.7694], ["O", 0.139, 0.9664, 0.7015], ["Ta", 0.0844, 0.6573, 0.9234], ["N", 0.4049, 0.9233, 0.5641], ["Ta", 0.8856, 0.3594, 0.6363], ["O", 0.097, 0.4875, 0.7424], ["O", 0.0932, 0.1814, 0.6897], ["O", 0.996, 0.3831, 0.6757], ["Ta", 0.9223, 0.818, 0.5197], ["Ta", 0.8397, 0.7797, 0.7831], ["O", 0.1632, 0.6311, 0.9713], ["Ta", 0.1267, 0.5891, 0.5314], ["N", 0.3288, 0.1379, 0.8536], ["O", 0.7156, 0.6899, 0.795], ["O", 0.9918, 0.0223, 0.906], ["Ta", 0.0474, 0.1785, 0.9055], ["Ta", 0.8061, 0.2322, 0.7288], ["O", 0.5308, 0.9354, 0.6465], ["Ta", 0.0121, 0.4489, 0.8602], ["O", 0.5794, 0.4993, 0.7921], ["Ta", 0.0777, 0.1764, 0.6332], ["Ta", 0.5232, 0.5741, 0.9218], ["O", 0.5585, 0.0582, 0.8143], ["N", 0.7735, 0.89, 0.6563], ["N", 0.5863, 0.9736, 0.4932], ["Ta", 0.0972, 0.343, 0.7219], ["O", 0.2565, 0.5708, 0.6989], ["Ta", 0.3783, 0.7494, 0.7635], ["Ta", 0.9015, 0.9192, 0.9347], ["O", 0.0363, 0.8109, 0.9465], ["O", 0.0938, 0.4974, 0.9057], ["O", 0.3328, 0.9421, 0.6575], ["O", 0.3859, 0.8544, 0.9772], ["O", 0.6042, 0.9463, 0.7196], ["Ta", 0.7107, 0.0415, 0.5213], ["O", 0.732, 0.1847, 0.4992], ["Ta", 0.096, 0.7262, 0.8174], ["Ta", 0.7276, 0.068, 0.811], ["O", 0.0467, 0.8798, 0.4948], ["O", 0.1218, 0.0288, 0.6215], ["N", 0.6347, 0.5956, 0.4641], ["Ta", 0.1673, 0.8824, 0.6499], ["O", 0.3772, 0.2674, 0.9598], ["N", 0.5427, 0.9563, 0.9151], ["O", 0.7783, 0.0224, 0.9438], ["Ta", 0.4301, 0.3099, 0.5191], ["N", 0.9951, 0.6792, 0.5512], ["O", 0.0068, 0.7252, 0.7669], ["O", 0.1957, 0.2356, 0.9086], ["N", 0.9309, 0.2191, 0.6165], ["Ta", 0.1333, 0.6481, 0.7251], ["O", 0.8469, 0.9625, 0.5135], ["Ta", 0.382, 0.2473, 0.6837], ["O", 0.9508, 0.3024, 0.8964], ["Ta", 0.6027, 0.3372, 0.7845], ["O", 0.3209, 0.1087, 0.71], ["O", 0.8225, 0.4095, 0.4685], ["O", 0.8115, 0.7948, 0.57], ["N", 0.8554, 0.4927, 0.8696], ["O", 0.2604, 0.0173, 0.7827], ["Ta", 0.296, 0.3757, 0.5923], ["O", 0.2114, 0.5097, 0.5701], ["O", 0.3555, 0.2426, 0.6307], ["Ta", 0.3484, 0.1736, 0.9151], ["O", 0.0325, 0.1772, 0.9603], ["Ta", 0.4794, 0.1821, 0.834], ["O", 0.6112, 0.6339, 0.972], ["O", 0.2479, 0.8116, 0.6091], ["O", 0.1794, 0.7661, 0.6903], ["O", 0.3974, 0.8887, 0.7358], ["Ta", 0.433, 0.9863, 0.5147], ["N", 0.9189, 0.7379, 0.8353], ["O", 0.8724, 0.1503, 0.8203], ["O", 0.1559, 0.2349, 0.762], ["N", 0.5734, 0.3889, 0.5015], ["O", 0.6722, 0.666, 0.8729], ["O", 0.7754, 0.2851, 0.6751], ["N", 0.8518, 0.4026, 0.9673], ["O", 0.4961, 0.5453, 0.8672], ["Ta", 0.4034, 0.5793, 0.6743], ["O", 0.5689, 0.7861, 0.5965], ["O", 0.9325, 0.4763, 0.5967], ["O", 0.2169, 0.6772, 0.5], ["O", 0.0098, 0.834, 0.6433], ["N", 0.6836, 0.014, 0.5765], ["O", 0.9942, 0.6449, 0.6921], ["Ta", 0.2269, 0.0107, 0.8372], ["O", 0.7178, 0.0516, 0.8672], ["O", 0.7341, 0.4402, 0.6324], ["Ta", 0.4111, 0.8802, 0.9182], ["Ta", 0.1728, 0.0755, 0.7376], ["O", 0.8829, 0.8987, 0.9922], ["Ta", 0.6983, 0.8756, 0.6033], ["O", 0.3164, 0.0324, 0.9408], ["O", 0.1602, 0.2956, 0.611], ["Ta", 0.6984, 0.4851, 0.4971], ["O", 0.4368, 0.6437, 0.7292], ["O", 0.8221, 0.6584, 0.6323], ["O", 0.4062, 0.5096, 0.95], ["Ta", 0.7922, 0.3826, 0.9147], ["Ta", 0.6462, 0.4222, 0.6798], ["O", 0.2757, 0.3126, 0.5396], ["O", 0.0682, 0.5603, 0.8269], ["N", 0.4694, 0.7343, 0.8093]]}, "structure_after_r2scan": {"lattice_angstrom": [[11.81, 0.0, 0.0], [0.0, 11.81, 0.0], [0.0, 0.0, 33.491]], "sites_fractional": [["In", 0.033, 0.0113, 0.4501], ["In", 0.2425, 0.2374, 0.44], ["In", 0.9653, 0.4791, 0.4428], ["In", 0.2558, 0.7715, 0.4485], ["In", 0.4829, 0.9727, 0.4358], ["In", 0.754, 0.2497, 0.4434], ["In", 0.4855, 0.4854, 0.4345], ["In", 0.7195, 0.7076, 0.4357], ["P", 0.1136, 0.3725, 0.3998], ["P", 0.3738, 0.119, 0.3951], ["P", 0.1197, 0.8712, 0.3997], ["P", 0.3608, 0.6297, 0.4001], ["P", 0.6215, 0.3591, 0.3953], ["P", 0.8803, 0.1168, 0.4031], ["P", 0.6257, 0.8647, 0.3966], ["P", 0.8719, 0.6146, 0.3938], ["In", 0.9954, 0.2449, 0.3543], ["In", 0.2442, 0.994, 0.3536], ["In", 0.9989, 0.7487, 0.3535], ["In", 0.2417, 0.4979, 0.3548], ["In", 0.4943, 0.2426, 0.3512], ["In", 0.7527, 0.0015, 0.3546], ["In", 0.4921, 0.7436, 0.3528], ["In", 0.7436, 0.4901, 0.3518], ["P", 0.125, 0.125, 0.3085], ["P", 0.375, 0.375, 0.3085], ["P", 0.125, 0.625, 0.3085], ["P", 0.375, 0.875, 0.3085], ["P", 0.625, 0.125, 0.3085], ["P", 0.875, 0.375, 0.3085], ["P", 0.625, 0.625, 0.3085], ["P", 0.875, 0.875, 0.3085], ["In", 0.0, 0.0, 0.2645], ["In", 0.25, 0.25, 0.2645], ["In", 0.0, 0.5, 0.2645], ["In", 0.25, 0.75, 0.2645], ["In", 0.5, 0.0, 0.2645], ["In", 0.75, 0.25, 0.2645], ["In", 0.5, 0.5, 0.2645], ["In", 0.75, 0.75, 0.2645], ["P", 0.125, 0.375, 0.2204], ["P", 0.375, 0.125, 0.2204], ["P", 0.125, 0.875, 0.2204], ["P", 0.375, 0.625, 0.2204], ["P", 0.625, 0.375, 0.2204], ["P", 0.875, 0.125, 0.2204], ["P", 0.625, 0.875, 0.2204], ["P", 0.875, 0.625, 0.2204], ["In", 0.0, 0.25, 0.1763], ["In", 0.25, 0.0, 0.1763], ["In", 0.0, 0.75, 0.1763], ["In", 0.25, 0.5, 0.1763], ["In", 0.5, 0.25, 0.1763], ["In", 0.75, 0.0, 0.1763], ["In", 0.5, 0.75, 0.1763], ["In", 0.75, 0.5, 0.1763], ["P", 0.125, 0.125, 0.1322], ["P", 0.375, 0.375, 0.1322], ["P", 0.125, 0.625, 0.1322], ["P", 0.375, 0.875, 0.1322], ["P", 0.625, 0.125, 0.1322], ["P", 0.875, 0.375, 0.1322], ["P", 0.625, 0.625, 0.1322], ["P", 0.875, 0.875, 0.1322], ["In", 0.9958, 0.0091, 0.087], ["In", 0.2435, 0.255, 0.0861], ["In", 0.004, 0.5004, 0.0854], ["In", 0.2506, 0.7502, 0.0881], ["In", 0.4999, 0.9996, 0.0893], ["In", 0.7423, 0.2586, 0.0881], ["In", 0.4992, 0.4999, 0.0883], ["In", 0.7508, 0.7512, 0.0876], ["P", 0.1342, 0.3856, 0.0361], ["P", 0.3791, 0.1286, 0.0459], ["P", 0.1371, 0.8891, 0.0447], ["P", 0.3793, 0.6274, 0.0447], ["P", 0.6215, 0.3844, 0.0406], ["P", 0.874, 0.1455, 0.0447], ["P", 0.6277, 0.882, 0.0443], ["P", 0.8737, 0.6273, 0.0416], ["In", 0.9653, 0.2952, 0.9982], ["In", 0.2873, 0.9856, 0.0009], ["In", 0.9969, 0.7729, 0.0074], ["In", 0.2779, 0.5093, 0.9918], ["In", 0.5058, 0.245, 0.9997], ["In", 0.7415, 0.0244, 0.0036], ["In", 0.5104, 0.7488, 0.0023], ["In", 0.7377, 0.5179, 0.9939], ["O", 0.3488, 0.4794, 0.6306], ["N", 0.7013, 0.1925, 0.7678], ["O", 0.3173, 0.911, 0.8709], ["Ta", 0.8893, 0.7568, 0.6684], ["Ta", 0.8486, 0.6058, 0.5819], ["N", 0.4599, 0.2675, 0.7798], ["O", 0.1352, 0.1336, 0.4696], ["O", 0.41, 0.3214, 0.5725], ["O", 0.8412, 0.7151, 0.4813], ["O", 0.3724, 0.358, 0.4576], ["Ta", 0.5796, 0.6238, 0.8235], ["O", 0.1242, 0.8787, 0.8281], ["Ta", 0.7556, 0.9371, 0.7111], ["O", 0.5052, 0.3269, 0.6645], ["Ta", 0.457, 0.982, 0.6932], ["O", 0.9211, 0.6363, 0.9232], ["Ta", 0.8316, 0.6683, 0.8757], ["N", 0.8359, 0.7943, 0.7227], ["O", 0.7332, 0.2402, 0.9113], ["O", 0.6157, 0.2865, 0.8339], ["N", 0.7798, 0.9345, 0.7829], ["N", 0.3443, 0.9076, 0.472], ["O", 0.8204, 0.8191, 0.9031], ["O", 0.5594, 0.5403, 0.6736], ["O", 0.0533, 0.3219, 0.8275], ["O", 0.7387, 0.5533, 0.546], ["O", 0.0993, 0.1105, 0.8464], ["N", 0.9457, 0.2809, 0.7493], ["Ta", 0.403, 0.8598, 0.6087], ["O", 0.2659, 0.3397, 0.7075], ["O", 0.4618, 0.7259, 0.9169], ["O", 0.6113, 0.1269, 0.9731], ["O", 0.8332, 0.08, 0.7098], ["O", 0.5095, 0.1291, 0.6878], ["O", 0.6592, 0.4693, 0.9236], ["Ta", 0.634, 0.0972, 0.9135], ["O", 0.0367, 0.4955, 0.4983], ["Ta", 0.0075, 0.1917, 0.7972], ["O", 0.6818, 0.375, 0.7256], ["O", 0.4047, 0.7122, 0.6438], ["N", 0.5059, 0.1878, 0.894], ["O", 0.1475, 0.7075, 0.8764], ["N", 0.2181, 0.7018, 0.7745], ["O", 0.3515, 0.1749, 0.5064], ["O", 0.037, 0.0525, 0.7687], ["O", 0.1349, 0.9713, 0.6993], ["Ta", 0.0823, 0.6554, 0.9229], ["N", 0.3797, 0.9608, 0.5656], ["Ta", 0.9007, 0.3575, 0.635], ["O", 0.0951, 0.4894, 0.7423], ["O", 0.1067, 0.1873, 0.6892], ["O", 0.012, 0.3885, 0.6739], ["Ta", 0.8829, 0.8139, 0.5201], ["Ta", 0.8414, 0.7806, 0.7825], ["O", 0.1643, 0.6292, 0.9698], ["Ta", 0.1011, 0.6017, 0.5313], ["N", 0.3284, 0.1381, 0.8524], ["O", 0.719, 0.6892, 0.7952], ["O", 0.9959, 0.0205, 0.9051], ["Ta", 0.0476, 0.1778, 0.9048], ["Ta", 0.8057, 0.2314, 0.7261], ["O", 0.5311, 0.9276, 0.643], ["Ta", 0.0124, 0.448, 0.859], ["O", 0.5837, 0.4974, 0.7899], ["Ta", 0.1154, 0.1847, 0.6317], ["Ta", 0.5262, 0.5755, 0.9202], ["O", 0.5546, 0.0575, 0.8116], ["N", 0.767, 0.8866, 0.6562], ["N", 0.5398, 0.027, 0.4958], ["Ta", 0.1012, 0.3446, 0.7223], ["O", 0.2461, 0.573, 0.6955], ["Ta", 0.3762, 0.7452, 0.7625], ["Ta", 0.9012, 0.9195, 0.9332], ["O", 0.0338, 0.8097, 0.9456], ["O", 0.091, 0.4964, 0.905], ["O", 0.3306, 0.9412, 0.656], ["O", 0.3853, 0.8557, 0.976], ["O", 0.6005, 0.9368, 0.7181], ["Ta", 0.6836, 0.0457, 0.5209], ["O", 0.7454, 0.177, 0.4992], ["Ta", 0.0965, 0.7252, 0.8177], ["Ta", 0.7244, 0.0684, 0.8095], ["O", 0.996, 0.9046, 0.4997], ["O", 0.128, 0.0327, 0.6207], ["N", 0.6169, 0.5861, 0.4639], ["Ta", 0.1616, 0.8833, 0.6489], ["O", 0.3764, 0.2675, 0.9587], ["N", 0.5455, 0.9549, 0.915], ["O", 0.7799, 0.0254, 0.9418], ["Ta", 0.4112, 0.324, 0.515], ["N", 0.9677, 0.6845, 0.5519], ["O", 0.0065, 0.7266, 0.7665], ["O", 0.195, 0.2367, 0.9067], ["N", 0.9633, 0.2249, 0.6159], ["Ta", 0.1264, 0.6506, 0.7242], ["O", 0.7694, 0.9247, 0.5024], ["Ta", 0.3762, 0.2387, 0.685], ["O", 0.9506, 0.3017, 0.8957], ["Ta", 0.6006, 0.3346, 0.7808], ["O", 0.3255, 0.1019, 0.7142], ["O", 0.8095, 0.4099, 0.4687], ["O", 0.7848, 0.7946, 0.5711], ["N", 0.8555, 0.4933, 0.8677], ["O", 0.2584, 0.0129, 0.7823], ["Ta", 0.278, 0.4126, 0.5854], ["O", 0.1834, 0.5477, 0.5753], ["O", 0.2962, 0.209, 0.6406], ["Ta", 0.3479, 0.1747, 0.9139], ["O", 0.0336, 0.1765, 0.9595], ["Ta", 0.4764, 0.1822, 0.8309], ["O", 0.6148, 0.6365, 0.9702], ["O", 0.2397, 0.8132, 0.6063], ["O", 0.1763, 0.7702, 0.6899], ["O", 0.3931, 0.8833, 0.7346], ["Ta", 0.3839, 0.0132, 0.5135], ["N", 0.9201, 0.7367, 0.8346], ["O", 0.8695, 0.1507, 0.8189], ["O", 0.1549, 0.2328, 0.7627], ["N", 0.5657, 0.3776, 0.5062], ["O", 0.6702, 0.6643, 0.8732], ["O", 0.7879, 0.2858, 0.6714], ["N", 0.853, 0.4009, 0.9662], ["O", 0.4969, 0.5424, 0.8658], ["Ta", 0.3942, 0.5852, 0.6722], ["O", 0.5451, 0.7987, 0.5861], ["O", 0.9339, 0.4774, 0.5945], ["O", 0.1816, 0.6934, 0.4977], ["O", 0.0057, 0.8352, 0.642], ["N", 0.6786, 0.0198, 0.5772], ["O", 0.9893, 0.6485, 0.6914], ["Ta", 0.2266, 0.0097, 0.8365], ["O", 0.7161, 0.0513, 0.8655], ["O", 0.7372, 0.4337, 0.6265], ["Ta", 0.4121, 0.8809, 0.9171], ["Ta", 0.1708, 0.0757, 0.7369], ["O", 0.8802, 0.8994, 0.9907], ["Ta", 0.6739, 0.8833, 0.6046], ["O", 0.3153, 0.0333, 0.939], ["O", 0.1663, 0.3081, 0.5949], ["Ta", 0.685, 0.4799, 0.4983], ["O", 0.4328, 0.6412, 0.7269], ["O", 0.8118, 0.6541, 0.6344], ["O", 0.4102, 0.5103, 0.9487], ["Ta", 0.7939, 0.3813, 0.9135], ["Ta", 0.6396, 0.4065, 0.6704], ["O", 0.2886, 0.4253, 0.5264], ["O", 0.0695, 0.5585, 0.8259], ["N", 0.471, 0.7285, 0.8074]]}, "definitions": "The barrier for holes is the channel's valence edge less the insulator's, and that for electrons is the insulator's conduction edge less the channel's. By our own rule, the glass's valence edge passes over one filled level for every 20 anions, which in oxides usually puts it 0.2 to 0.7 eV under the highest, and with nitrogen can put it further. Its conduction edge passes over up to as many empty levels that are spread over fewer than ten atoms.", "run_times": ["r²SCAN and HSE06 on the channel's crystal in our DFT code (8 atoms): 28 s on 16 vCPUs (AMD EPYC).", "melt, quench and vibrations of the glass with PET-MAD, 6 runs (98 atoms): 875 to 1,927 s each on 4 vCPUs (AMD EPYC, Intel Xeon).", "r²SCAN relaxation of the glass in our DFT code, 6 runs (98 atoms): 231 to 606 s each on 16 vCPUs (AMD EPYC, Intel Xeon).", "levels of the glass in our DFT code, once with HSE06 and twice with dielectric-dependent PBE0, 6 runs (98 atoms): 158 to 317 s each on 16 vCPUs (AMD EPYC).", "melt and quench of the insulator on the channel with PET-MAD, 10 runs (236 atoms): 604 to 1,656 s each on 16 vCPUs (AMD EPYC, Intel Xeon).", "r²SCAN relaxation of the stack in our DFT code, 10 runs (236 atoms): 250 to 514 s each on 16 vCPUs (AMD EPYC, Intel Xeon)."]}